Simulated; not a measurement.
{"formula": "Ni2PtAu", "space_group": "P4/mmm", "property": "Bader charges", "method": {"name": "r²SCAN, with Bader's analysis of the density", "program": "our DFT code", "known_error": "In our tests on over 100 crystals, our DFT code's and VASP's mean charges of an element differed by 0.01 e in the median, and by about 0.3 e at most, in perchlorates, where our DFT code's match a calculation with all the electrons."}, "notes": ["A Bader charge is not an oxidation state: in a salt it's usually smaller, and in an alloy it also counts how the atoms share the space.", "Our own script averages the atoms' charges, and gives any maximum of the density on a bond between two like atoms of a non-metal or metalloid to those atoms.", "Electrons between the atoms, as in an electride, count as an atom's unless the density has a maximum there.", "The values leave out spin–orbit coupling.", "The remaining notes are on the crystal's structure and ground state.", "r²SCAN can give a metal moments that are too large, or that the real one lacks, and can choose the wrong order."], "caution": "The crystal's structure or ground state is in some doubt; see the notes after the results.", "structure": {"cell": {"a": 2.753, "c": 7.161}, "sites": [["Ni", "2g", 0, 0, 0.2396], ["Pt", "1c", 0.5, 0.5, 0], ["Au", "1d", 0.5, 0.5, 0.5]], "relaxed_in": "r²SCAN", "starting_structure": "a calculated one from the Alexandria database"}, "values": {"mean_charges_e": {"Ni": 0.39, "Pt": -0.43, "Au": -0.34}, "mean_basin_volumes_Å3": {"Ni": 10.3, "Pt": 16.5, "Au": 17.2}}, "ground_state": {"method": "r²SCAN", "program": "our DFT code", "energy_above_hull_meV_per_atom": 74, "magnetic_order": "ferromagnetic", "kind_of_order_is_decided_in_this_method": false}, "notes_on_the_results": {"notes": ["The remaining notes are on the crystal's structure and ground state.", "The magnetic order is undecided, since the lowest states are too close to rank with confidence."]}, "run_times": {"this_property": ["Our DFT code, r²SCAN single point with Bader charges (4 atoms, 3,888 k-points, spin-polarised): 2.9 min on 4 vCPUs (Intel Xeon)."]}}